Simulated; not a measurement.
{"reaction": "GaMe2(OEt) → GaHMe2 + MeCHO", "what": "β-Hydride elimination from OEt in ethoxodimethylgallium, in the gas", "ligands": {"Me": "methyl", "OEt": "ethoxo"}, "about": "Each species is calculated as one uncharged molecule in vacuum, in its lowest form found, whatever its form in a real solid, liquid or vapour. Molecules are chosen to fill series, and some have never been made.", "series": ["β-Hydride elimination from OEt in MMe2(OEt), in the gas", "β-Hydride elimination from X in GaMe2X, in the gas", "β-Hydride elimination from OEt in Ga(OEt)Z2, in the gas"], "method": {"program": "The DFT code, in Gaussian basis sets, with all electrons and scalar relativity (X2C).", "structures": "Shapes, conformers and spins were searched with the learned potential OrbMol-v2. The lowest few of each spin were then relaxed in PBE0-D3(BJ), which also gave the harmonic vibrations. That used x2c-TZVPPall on C and H, and the energies' basis on other atoms.", "energies": "Single points on those structures, each with a search for lower electronic states, in x2c-TZVPPall (quadruple zeta from K on) with added diffuse functions, and with no counterpoise correction. Open shells are unrestricted, and so is a singlet where that lowers it. Each species has the spin that is lowest in ωB97M-V, which is the main method. ωB97M(2) is a double hybrid.", "CCSD(T)": "On restricted Hartree–Fock orbitals, in x2c-TZVPPall, plus MP2's change on going to x2c-QZVPPall with added diffuse functions. Hf to Hg instead have cc-pwCVTZ-PP and cc-pwCVQZ-PP, with core potentials. The valence is correlated, with any shells just under it, and the rest is frozen. It isn't extrapolated to a complete basis.", "thermal_terms": "An ideal gas at 1 bar, of rigid rotors with PBE0-D3(BJ)'s unscaled harmonic vibrations. The entropy of modes under about 100 cm⁻¹ is damped by Grimme's formula. Only one conformer counts, so entropies and free energies of floppy molecules are rough. All the methods share these terms, and the spin–orbit shift.", "charges_and_bond_orders": "Intrinsic charges and spin populations come from the DFT code's own form of intrinsic atomic orbitals, and bond orders are Wiberg–Mayer indices in similar orbitals.", "spin_orbit_coupling": "Only degenerate radicals' first-order lowering is counted, from their PBE0 orbitals, or for a free atom from the DFT code's built-in PBE atom."}, "check_against_measurements": "This kind of step is unchecked, as the check had no such case. On 16 measured enthalpies of reductive elimination (of H2, CH4, SiH4 or a halogen, mostly from groups 13 and 14), ωB97M-V is off by a mean of 11 kJ/mol (3.7%), and passes the marks that were set beforehand.", "check_of_the_search": "Of 139 random reactions that were searched again, with 2.5 times the effort and other random starts, 0 of 263 species and 2 of 32 saddles came out over 4 kJ/mol lower. The largest fall in a barrier was 41 kJ/mol (13%). The reaction enthalpies moved by a mean of 0.1 kJ/mol (0.04%). That leaves out 1 whose repeat hadn't ended.", "products_less_reactants": {"enthalpy_at_298_K_kJ_per_mol": {"ωB97M-V": 129.6, "PBE0-D3(BJ)": 135.8, "r²SCAN-D4": 135.5, "ωB97M(2)": 133.7, "CCSD(T)": 136.4}, "agreement": "The 5 values agree on its sign. They span 7 kJ/mol, or 5% of ωB97M-V's.", "its_parts_kJ_per_mol": {"ωB97M-V electronic energy": 150.3, "spin–orbit shift": 0.0, "PBE0-D3(BJ) zero-point energy": -22.7, "heating to 298 K": 2.0}, "PBE0-D3(BJ)_entropy_at_298_K_J_per_mol_K": 163, "ωB97M-V_Gibbs_energy_at_1_bar_kJ_per_mol": {"298 K": 81, "500 K": 46, "700 K": 12}, "D3(BJ)_dispersion's_part_of_PBE0's_value_kJ_per_mol": 8.6}, "barrier": {"path": "One step, in the reactant's spin, in which a hydrogen moves from the ligand's β carbon to the centre, through a four-membered ring. No other mechanism was searched, and one may be faster.", "search": "It's the lowest found in 16 tries with the learned potential OrbMol-v2, refined in PBE0-D3(BJ). Only the potential's own saddle, which lies close by, was followed downhill to both sides.", "check_against_measurements": "This reaction counts as unchecked, as the check had too few cases like it. A check on 9 measured activation energies (of β-hydride elimination from alkyls of B, Al and Ga, and of the decay of SiH4, Si2H6 and GeH4) missed its marks, as only 5 gave a saddle in PBE0. With ωB97M-V added for such saddles, 9 of the same cases give one, and ωB97M-V is off by a mean of 10 kJ/mol (6.3%), and most on Si2H6, whose saddle lies under its products. Its changes between like molecules are 83% off, and too few are clear for a verdict.", "notes": ["In enthalpy the saddle lies below the separate products, so parting those takes more than this barrier."], "from_the_separate_reactants_to_the_saddle_without_tunnelling": {"enthalpy_at_298_K_kJ_per_mol": {"ωB97M-V": 128.1, "PBE0-D3(BJ)": 124.8, "r²SCAN-D4": 114.1, "ωB97M(2)": 131.7, "CCSD(T)": 133.5}, "agreement": "The 5 values agree on its sign. They span 19 kJ/mol, or 15% of ωB97M-V's.", "its_parts_kJ_per_mol": {"ωB97M-V electronic energy": 144.7, "spin–orbit shift": 0.0, "PBE0-D3(BJ) zero-point energy": -15.5, "heating to 298 K": -1.1}, "PBE0-D3(BJ)_entropy_at_298_K_J_per_mol_K": -10, "ωB97M-V_Gibbs_energy_at_1_bar_kJ_per_mol": {"298 K": 131, "500 K": 132, "700 K": 132}, "D3(BJ)_dispersion's_part_of_PBE0's_value_kJ_per_mol": -1.5}, "saddle_in_PBE0-D3(BJ)": {"imaginary_wavenumber_cm⁻¹": 366, "breaking": [{"bond": "C–H", "length_Å": 1.858, "order": 0.2}, {"bond": "Ga–O", "length_Å": 2.111, "order": 0.33}], "forming": [{"bond": "Ga–H", "length_Å": 1.655, "order": 0.63}], "moving_hydrogen's_intrinsic_charge_e": -0.17, "centre's_intrinsic_charge_e": 0.81, "atoms_Å": "Ga 0.000 0.000 0.000; C 1.362 -1.348 0.373; H 2.331 -1.034 -0.016; H 1.098 -2.301 -0.091; H 1.454 -1.504 1.449; C -1.806 0.243 0.704; H -1.797 0.170 1.792; H -2.207 1.217 0.425; H -2.472 -0.528 0.312; C 0.143 3.172 -1.280; C 0.988 2.100 -0.678; O 0.926 1.818 0.542; H 0.632 4.126 -1.054; H -0.847 3.184 -0.828; H 0.072 3.068 -2.361; H 0.152 0.663 -1.509; H 1.883 1.813 -1.252"}}, "rates": {"method": "Transition-state theory for this one path, with no tunnelling or recrossing. It's capped where the step or its reverse would outrun the collisions of hard spheres 5 Å across. It's the forward rate alone, in the high-pressure limit, so a small molecule at a reactor's pressure can be far slower, and a surface far faster. The rates aren't checked against measurements, and an error of 10 kJ/mol changes one 8-fold at 300 °C. The methods share their entropies, whose error can be tenfold too, and isn't in the spread.", "200 °C": {"log10_of_the_rate_per_s": {"ωB97M-V": -1.6, "PBE0-D3(BJ)": -1.2, "r²SCAN-D4": 0.0, "ωB97M(2)": -2.0, "CCSD(T)": -2.1}, "spread_across_methods_in_powers_of_ten": 2.1, "in_ωB97M-V": {"set_by": "the saddle", "ΔH_kJ_per_mol": 128, "log10_of_the_prefactor_of_exp(−ΔH/RT)_per_s": 12.6}}, "300 °C": {"log10_of_the_rate_per_s": {"ωB97M-V": 1.0, "PBE0-D3(BJ)": 1.3, "r²SCAN-D4": 2.3, "ωB97M(2)": 0.7, "CCSD(T)": 0.6}, "spread_across_methods_in_powers_of_ten": 1.8, "in_ωB97M-V": {"set_by": "the saddle", "ΔH_kJ_per_mol": 128, "log10_of_the_prefactor_of_exp(−ΔH/RT)_per_s": 12.7}}, "400 °C": {"log10_of_the_rate_per_s": {"ωB97M-V": 2.9, "PBE0-D3(BJ)": 3.2, "r²SCAN-D4": 4.0, "ωB97M(2)": 2.6, "CCSD(T)": 2.5}, "spread_across_methods_in_powers_of_ten": 1.5, "in_ωB97M-V": {"set_by": "the saddle", "ΔH_kJ_per_mol": 128, "log10_of_the_prefactor_of_exp(−ΔH/RT)_per_s": 12.8}}}, "species": [{"species": "GaMe2(OEt)", "name": "ethoxodimethylgallium", "formula": "C4H11GaO", "spin": "singlet", "starts_relaxed": {"by the learned potential": 32, "by DFT, until clearly higher": 3}, "in_PBE0-D3(BJ)": {"bonds_to_the_centre": [{"ligand": "Me", "count": 2, "distances_Å": {"Ga–C": 1.953}, "bond_order": 0.87, "relaxed_force_constant_N_per_m": 233, "ligand's_intrinsic_charge_e": -0.3}, {"ligand": "OEt", "count": 1, "distances_Å": {"Ga–O": 1.793}, "bond_order": 0.85, "relaxed_force_constant_N_per_m": 340, "ligand's_intrinsic_charge_e": -0.44}], "angles_degrees": {"C–Ga–C": [132], "C–Ga–O": [112, 116]}, "centre's_charge_e": {"intrinsic": 1.03, "Bader": 1.47}, "dipole_moment_D": 1.54, "highest_filled_level_eV": -7.44, "orbital_gap_eV": 7.03, "zero_point_energy_kJ_per_mol": 371.9, "entropy_at_298_K_J_per_mol_K": 422, "strongest_harmonic_infrared_bands_[cm⁻¹,km/mol]": [[609, 122], [774, 71], [1149, 159], [2978, 65], [3111, 51]], "atoms_Å": "Ga 0.000 0.000 0.000; C 1.038 -1.452 -0.795; H 1.930 -1.063 -1.290; H 1.342 -2.182 -0.046; H 0.442 -1.967 -1.552; C -0.812 0.210 1.754; H -0.357 1.059 2.268; H -0.696 -0.678 2.374; H -1.875 0.429 1.641; C 1.548 2.260 -2.348; C 0.220 1.531 -2.348; O -0.310 1.417 -1.054; H 1.441 3.242 -1.885; H 2.297 1.698 -1.784; H 1.921 2.394 -3.367; H 0.344 0.547 -2.824; H -0.502 2.084 -2.961"}}, {"species": "GaHMe2", "name": "hydridodimethylgallium", "formula": "C2H7Ga", "spin": "singlet", "starts_relaxed": {"by the learned potential": 16, "by DFT, until clearly higher": 1}, "in_PBE0-D3(BJ)": {"bonds_to_the_centre": [{"ligand": "H", "count": 1, "distances_Å": {"Ga–H": 1.565}, "bond_order": 0.92, "relaxed_force_constant_N_per_m": 216, "ligand's_intrinsic_charge_e": -0.18}, {"ligand": "Me", "count": 2, "distances_Å": {"Ga–C": 1.959}, "bond_order": 0.9, "relaxed_force_constant_N_per_m": 232, "ligand's_intrinsic_charge_e": -0.31}], "angles_degrees": {"C–Ga–C": [121], "C–Ga–H": [119, 121]}, "centre's_charge_e": {"intrinsic": 0.8, "Bader": 1.27}, "dipole_moment_D": 0.6, "highest_filled_level_eV": -7.66, "orbital_gap_eV": 6.71, "zero_point_energy_kJ_per_mol": 203.4, "entropy_at_298_K_J_per_mol_K": 322, "strongest_harmonic_infrared_bands_[cm⁻¹,km/mol]": [[562, 59], [742, 66], [774, 87], [785, 68], [1936, 252]], "atoms_Å": "Ga 0.000 0.000 0.000; H -0.728 -0.701 -1.194; C -0.980 1.199 1.199; H -0.917 0.829 2.226; H -0.518 2.190 1.194; H -2.031 1.305 0.932; C 1.911 -0.339 0.271; H 2.302 0.150 1.163; H 2.475 0.019 -0.595; H 2.100 -1.412 0.346"}}, {"species": "MeCHO", "name": "acetaldehyde", "formula": "C2H4O", "smiles": "CC=O", "spin": "singlet"}], "run_times": ["search over shapes, conformers and spins, with the learned potential OrbMol-v2, 3 runs (7 to 17 atoms): 18 to 79 s each on 4 vCPUs (AMD EPYC, Intel Xeon).", "PBE0-D3(BJ) relaxations and vibrations, in the DFT code (17 atoms): 231 s on 8 vCPUs (AMD EPYC).", "single points in four functionals, with PBE0's charges and bond orders, in the DFT code, 2 runs (17 atoms): 90 to 95 s each on 8 vCPUs (AMD EPYC).", "PBE0-D3(BJ) relaxations and vibrations, in the DFT code, 2 runs (7 to 10 atoms): 23 to 68 s each on 4 vCPUs (AMD EPYC).", "single points in four functionals, with PBE0's charges and bond orders, in the DFT code, 2 runs (7 to 10 atoms): 18 to 46 s each on 4 vCPUs (AMD EPYC).", "CCSD(T) in a triple-zeta basis, and MP2 in a quadruple-zeta one, in the DFT code, 2 runs (17 atoms): 122 to 138 s each on 16 vCPUs (AMD EPYC).", "CCSD(T) in a triple-zeta basis, and MP2 in a quadruple-zeta one, in the DFT code (10 atoms): 27 s on 8 vCPUs (AMD EPYC).", "CCSD(T) in a triple-zeta basis, and MP2 in a quadruple-zeta one, in the DFT code (7 atoms): 10 s on 4 vCPUs (AMD EPYC).", "search for the saddle point, with the learned potential OrbMol-v2 (17 atoms): 115 s on 4 vCPUs (Intel Xeon).", "PBE0-D3(BJ) saddle search and vibrations, in the DFT code (17 atoms): 88 s on 8 vCPUs (Intel Xeon)."]}